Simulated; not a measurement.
{"formula": "Fr2Be3S4", "space_group": "Ibam", "property": "electric field gradients and quadrupole couplings", "method": {"name": "r²SCAN", "program": "dft", "known_error": "In our tests on 74 crystals, 83 quadrupole couplings of various elements lay typically 10% from the measured ones, and within 25% four times in five, though small ones can be far off."}, "notes": ["The gradients are for atoms at rest. Vzz is the tensor's principal value of largest size. A coupling is the size of eQVzz/h, for the isotope's tabulated quadrupole moment Q (Stone, IAEA, INDC(NDS)-0833, 2021). A site's number counts its element's sites in the structure's order.", "We haven't compared a gradient at Fr with measurement, so the known error doesn't cover it.", "The values leave out spin–orbit coupling.", "The remaining notes are on the crystal's structure and ground state.", "Nearly all the compounds of Fr from which the hull is built are copies of like elements' compounds, so a missing competing phase is likelier than usual.", "The gap in r²SCAN is typically 20 to 30% too narrow, by our tests."], "structure": {"cell": {"a": 5.408, "b": 10.66, "c": 14.108}, "sites": [["Fr", "8j", 0.2398, 0.3772, 0], ["Be", "4a", 0, 0, 0.25], ["Be", "8g", 0, 0.2646, 0.25], ["S", "16k", 0.2228, 0.1336, 0.1715]], "relaxed_in": "r²SCAN", "starting_structure": "a guess, made by putting other elements into another crystal's structure, with its cell estimated from like compounds, by learned potentials and a fit to DFT's volumes"}, "values": {"sites": {"Fr": {"Vzz_1e21_V_per_m2": -22.8, "asymmetry": 0.11}, "Be1": {"Vzz_1e21_V_per_m2": 0.164, "asymmetry": 0.03, "isotope": "9Be", "quadrupole_coupling_size_MHz": 0.21, "highest_NQR_line_MHz": 0.105}, "Be2": {"Vzz_1e21_V_per_m2": 0.071, "asymmetry": 0.04, "isotope": "9Be", "quadrupole_coupling_size_MHz": 0.091, "highest_NQR_line_MHz": 0.046}, "S": {"Vzz_1e21_V_per_m2": 3.47, "asymmetry": 0.73, "Vzz_axis": "at 80° to its shortest bond (to Be)", "isotope": "33S", "quadrupole_coupling_size_MHz": 5.82, "highest_NQR_line_MHz": 3.16}}}, "ground_state": {"method": "r²SCAN", "program": "dft", "energy_above_hull_meV_per_atom": 0, "magnetic_order": "none"}, "notes_on_the_results": {"notes": ["By Löwdin's projections, S's p orbital along the axis of Vzz holds 1.48 electrons, and the two across it 1.65 each on average. These counts move charge from anions to cations, so they compare only between sites with like neighbours, and to about 0.03 electron. In our tests an imbalance of under 0.2 electron followed the gradient poorly."]}, "run_times": {"this_property": ["r²SCAN single point with electric field gradients (18 atoms, 135 k-points): 9 s on 16 vCPUs (Intel Xeon).", "r²SCAN single point (18 atoms, 135 k-points): 17 s on 16 vCPUs (Intel Xeon).", "Together these used 6.9 vCPU-minutes."]}}